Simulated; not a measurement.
{"formula": "Ru3Zn", "space_group": "P-6m2", "property": "orbital make-up of the electronic states", "method": {"name": "r²SCAN, with Löwdin's projections of the states", "program": "our DFT code", "known_error": "In our tests on 61 crystals, our DFT code and VASP agreed within 0.05 eV on a centre and 1 point on a share nine times in ten, but another choice of orbitals often changes a share by 10 to 60% of itself, and typically moves a centre by 0.1 eV, or by 0.3 for an early metal's d and 0.7 for a metal's p."}, "notes": ["Our DFT code projects the states on free atoms' orbitals, made orthogonal by Löwdin's method, and our own script averages over energy, so counts and shares are approximate.", "A shell's centre is the mean energy of the middle 80% of its filled states, over all its element's atoms, and its marks are the means around their 10% and 90% points. Its count includes its share of the bonds, so a formally empty shell has one too.", "In our tests against measurement (in arXiv:1505.05245 and arXiv:2007.11150), r²SCAN put the d states of Zn and Cd 1.6 to 3.2 eV too high.", "Energies are from the Fermi level, and states are counted down to −12 eV, or −17 for Zn 3d. A shell may have gaps between its marks, so its centre is a mean and needn't be a level. Weight in a distant band can pull a mark far out, and the centre too.", "Densities of states are of both spins, and are converged to about 5%, except beside narrow peaks and in dips. Those at the Fermi level are averaged over about 0.1 eV, so beside a steep edge they take in its tail.", "The rest of the states lies in shells that aren't named, such as most elements' outer s, or in no orbital, as between the atoms. Most metals' empty p shells aren't projected on, so their neighbours' counts and shares take in part of that weight."], "structure": {"cell": {"a": 2.712, "c": 8.527}, "sites": [["Ru", "1a", 0, 0, 0], ["Ru", "2h", "1/3", "2/3", 0.2427], ["Zn", "1b", 0, 0, 0.5]], "relaxed_in": "r²SCAN", "starting_structure": "a calculated one from the Alexandria database"}, "values": {"filled_shells": {"Ru 4d": {"electrons_per_atom": 7.2, "centre_eV": -3.24, "lower_mark_eV": -5.8, "upper_mark_eV": -1.0}, "Zn 3d": {"electrons_per_atom": 10.0, "centre_eV": -7.44, "lower_mark_eV": -7.9, "upper_mark_eV": -6.7}}, "states_at_the_fermi_level_per_eV_per_atom": 0.5, "mean_states_per_eV_per_atom_in_ranges_from_the_fermi_level": {"−1.5 to 0 eV": 0.78, "−0.3 to 0 eV": 0.47, "0 to 0.3 eV": 0.75, "0 to 1.5 eV": 0.99}, "shares_at_the_fermi_level_percent": {"Ru 4d": 84, "Zn 3d": 1, "the rest": 16}, "states_at_the_fermi_level_per_eV_per_atom_of_its_element": {"Ru 4d": 0.56, "Zn 3d": 0.014}}, "ground_state": {"method": "r²SCAN", "program": "our DFT code", "energy_above_hull_meV_per_atom": 37, "magnetic_order": "none"}, "notes_on_the_results": {"notes": ["Within 1.5 eV of the Fermi level the density of states, per eV and atom and averaged over about 0.1 eV, is highest (1.30) at +0.35 eV. Within 1.5 eV of the Fermi level it is lowest (0.47) at −0.15 eV."]}, "run_times": {"this_property": ["Our DFT code, r²SCAN single point with density of states (4 atoms, 900 k-points, 6,272-point k-mesh for the density of states): 59 s on 4 vCPUs (Intel Xeon)."]}}